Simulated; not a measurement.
{"formula": "Y6CuBr10", "space_group": "P-1", "property": "relaxed structure and formation energy", "method": {"name": "r²SCAN+rVV10", "program": "dft"}, "notes": ["A learned potential took the relaxation's first steps, and DFT finished it. No distortion of lower symmetry was looked for, except any that an order of spins or orbitals brings, so the crystal may be unstable against one.", "The hull is built from a list of measured and predicted phases of these elements, in the same method. Most of those were relaxed by a learned potential and then loosely by DFT, which in a few left the potential's cell as it was.", "In our tests the cohesive energies of 22 transition metals missed by 0.4 eV per atom on average, and a compound carries its elements' errors in proportion.", "The states at the Fermi level are averaged over about 0.1 eV.", "A label such as Y1 counts that element's sites, in the structure's order.", "The formation energy is relative to hcp Y (ferromagnetic in r²SCAN+rVV10, unlike the real metal; the moments lower that metal by about 40 meV per Y atom), fcc Cu and solid Br₂.", "Our list of phases has no other structure of this formula, so none was compared."], "structure": {"cell": {"a": 7.089, "b": 8.965, "c": 8.985, "alpha": 108.26, "beta": 97.15, "gamma": 105.64}, "sites": [["Y", "2i", 0.027, 0.6944, 0.9039], ["Y", "2i", 0.123, 0.0404, 0.7438], ["Y", "2i", 0.3761, 0.1399, 0.1802], ["Cu", "1a", 0, 0, 0], ["Br", "2i", 0.0897, 0.3694, 0.8175], ["Br", "2i", 0.1976, 0.7265, 0.6335], ["Br", "2i", 0.2723, 0.0874, 0.4641], ["Br", "2i", 0.3714, 0.4669, 0.2757], ["Br", "2i", 0.449, 0.8141, 0.0918]], "relaxed_in": "r²SCAN+rVV10", "before_relaxation": {"source": "a guess, made by putting other elements into another crystal's structure, and relaxing or resizing it with learned potentials", "space_group": "P-1", "cell": {"a": 7.241, "b": 9.072, "c": 9.099, "alpha": 107.97, "beta": 96.96, "gamma": 105.28}, "sites": [["Y", "2i", 0.0303, 0.6978, 0.9061], ["Y", "2i", 0.1255, 0.0453, 0.7483], ["Y", "2i", 0.3668, 0.1373, 0.1797], ["Cu", "1a", 0, 0, 0], ["Br", "2i", 0.0888, 0.3699, 0.8232], ["Br", "2i", 0.2104, 0.7386, 0.6471], ["Br", "2i", 0.2583, 0.0855, 0.4597], ["Br", "2i", 0.3544, 0.4576, 0.2774], ["Br", "2i", 0.4532, 0.8197, 0.0883]]}}, "values": {"formation_energy_eV_per_atom": -1.736, "energy_above_hull_meV_per_atom": 4, "cohesive_energy_eV_per_atom": 4.38, "band_gap_eV": 0.0, "states_at_fermi_level_per_eV_per_atom": 0.34, "unenhanced_sommerfeld_coefficient_mJ_per_K2_per_mol_of_atoms": 0.79, "density_g_per_cm3": 4.56, "volume_Å3_per_atom": 29.9, "magnetic_order": "none", "dimensions_of_bonding": 3, "is_polar": false, "nearest_neighbours_Å": {"Y–Cu": 2.65, "Y–Br": 2.8}, "neighbours": {"Y1": "1 Cu at 2.67 Å, 5 Br at 2.81 to 2.97 Å and 3 Y (1 at 3.66, 1 at 3.75 and 1 at 3.78 Å)", "Y2": "1 Cu at 2.65 Å and 5 Br at 2.88 to 2.95 Å", "Y3": "1 Cu at 2.67 Å, 5 Br at 2.80 to 2.98 Å and 4 Y at 3.66 to 3.90 Å", "Cu": "6 Y (2 at 2.65 and 4 at 2.67 Å) [octahedron, angles 86 to 94°]", "Br1, Br2 and Br3": "3 Y at 2.88 to 2.98 Å", "Br4": "2 Y at 2.80 and 2.81 Å (82° apart)", "Br5": "4 Y at 2.94 to 2.98 Å"}, "lowest_mixture_of_other_formulas": [{"formula": "YBr2", "space_group": "P6_3/mmc", "share_of_atoms": 0.882, "formation_energy_eV_per_atom": -1.941, "structure_is_by_analogy": true}, {"formula": "YCu", "space_group": "Pnma", "share_of_atoms": 0.118, "formation_energy_eV_per_atom": -0.232, "structure_is_from": "the Materials Project"}], "energy_above_that_mixture_meV_per_atom": 4}, "notes_on_the_results": {"notes": ["Through its 5 Br, Y1 shares edges with 2 Y, and corners with 6 Y (Y–Br–Y 81 to 175°). Through its 5 Br, Y2 shares edges with 2 Y, and corners with 7 Y (Y–Br–Y 80 to 175°). Through its 5 Br, Y3 shares edges with 3 Y, and corners with 5 Y (Y–Br–Y 80 to 173°). That count leaves out Cu.", "No lower state came from starting with parallel spins."], "on_the_method": {"known_error": "On compounds with a large volume per atom in our tests, it missed measured formation enthalpies by 0.06 eV per atom and volumes by 1.7% on average. Its competing phases and elements may have used any of our builds. Put on one zero, their energies agreed within 0.13 meV per atom in nine of ten, but about one magnetic run in fifty ended in another state."}}, "run_times": {"relaxation_and_ground_state": ["The learned potential PET-MAD, first guess at the structure, which DFT may not use (17 atoms): 9 s on 4 vCPUs (AMD EPYC).", "r²SCAN+rVV10 single point, 5 runs (17 atoms): from 7 s (36 k-points, light settings) to 14 s (36 k-points, spin-polarised, light settings) on 16 vCPUs, summing to 56 s.", "r²SCAN+rVV10 relaxation (17 atoms, 80 k-points, 5 steps): 14 s on 16 vCPUs (AMD EPYC).", "r²SCAN+rVV10 single point with band energies (17 atoms, 96 k-points, bands at 274 k-points): 39 s on 16 vCPUs (Intel Xeon).", "Together these used 30 vCPU-minutes."]}}